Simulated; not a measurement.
{"formula": "Rb2K2ZnBi2", "space_group": "R-3m", "property": "refractive index and optical absorption", "method": {"name": "r²SCAN+rVV10 by independent particles, moved to HSE06's gap, without excitons, local fields, phonons or spin–orbit coupling", "program": "dft", "known_error": "In our test on PbTe, whose gap spin–orbit coupling nearly closes, this method falsely made it a solar cell of 28% efficiency."}, "notes": ["If p, d or f levels of Bi form a band edge, spin–orbit coupling mixes them, which can brighten a weak or forbidden transition, though not one that parity forbids, and can shrink the spread between polarisations.", "The onsets share the error of HSE06's gap. In our tests on 56 compounds of Tl, Pb or Bi, HSE06 without spin–orbit coupling missed the measured gap by 0.5 eV on average, and was usually too wide.", "The remaining notes are on the crystal's structure and ground state.", "The ground state's two gaps alone don't show whether spin–orbit coupling has inverted the bands.", "Without spin–orbit coupling, the gap in r²SCAN+rVV10 of a compound of Pb, Bi or Po can be far wider than the real one, as it is in PbTe and Bi₂Te₃.", "With spin–orbit coupling a gap in r²SCAN+rVV10 is usually too narrow, unless the bands are inverted, so it needn't be nearer the real one than the gap without."], "caution": "Some of these results are doubtful; see the notes after them.", "values": {"refractive_index_at_long_wavelengths": 2.5, "electronic_permittivity": 6.25, "refractive_index_at_589_nm": 3.28, "refractive_index_at_589_nm_by_polarisation": {"across c": 2.64, "along c": 4.29}, "birefringence_at_long_wavelengths": 0.628, "birefringence_at_589_nm": 1.651, "abbe_number": null, "onset_of_direct_absorption_at_1_per_μm_eV": 1.59, "onset_above_band_gap_eV": 0.6, "onset_of_direct_absorption_at_10_per_μm_eV": 2.25, "direct_absorption_at_589_nm_per_μm": 7.2, "efficiency_of_an_ideal_solar_cell_0.5_μm_thick_by_direct_absorption_percent": 18.1}, "structure": {"cell": {"a": 6.179, "c": 29.018}, "sites": [["Rb", "6c", 0, 0, 0.3759], ["K", "6c", 0, 0, 0.2092], ["Zn", "3a", 0, 0, 0], ["Bi", "6c", 0, 0, 0.0877]], "relaxed_in": "r²SCAN+rVV10", "starting_structure": "a calculated one from the Open Quantum Materials Database"}, "ground_state": {"method": "r²SCAN+rVV10", "program": "dft", "energy_above_hull_meV_per_atom": 11, "magnetic_order": "none"}, "notes_on_the_results": {"notes": ["Spin–orbit coupling takes much of HSE06's least direct gap, so this spectrum, which lacks it, may be far from the real one.", "Every transition is moved up by 0.19 eV, which makes the least direct gap 1.07 eV, as in HSE06. The band gap in HSE06 is 0.99 eV, and without phonons nothing is absorbed between the two.", "The transition across r²SCAN+rVV10's least direct gap, at Γ, is forbidden or nearly so: its Kane energy 2|p|²/m is under 0.01 eV. The first transition at that point whose mean Kane energy is 1 eV or more lies 0.51 eV higher.", "Direct absorption that is under 1 per μm, but can still matter in a thick piece, begins at the least direct gap of 1.07 eV.", "Some polarisation reaches 1 per μm at 1.58 eV, and at 1.82 eV all of them do, a spread of 0.25 eV. By axis, it is first reached at 1.58 eV across c and 1.82 eV along c.", "Up to 8 eV, the mean ε₂, smoothed by 0.1 eV, has peaks of 12 at 2.8 eV, 7.6 at 3.9 eV, 4.2 at 5.3 eV and 1.6 at 7.1 eV.", "Light of 589 nm lies above the direct gap, so the index there is the real part of a complex one, which we haven't tested and which can change fast with the wavelength. The mean index rises by 0.0721 from 656 to 486 nm, for an Abbe number of 31.7, which doesn't count, since the crystal absorbs at or near those wavelengths.", "Sunlight (AM1.5G) offers 48.9 mA/cm² above the band gap of 0.99 eV, of which a film 500 nm thick on a mirror, with no reflection at its front, absorbs 28.7 by direct transitions. With only the radiative loss of a perfect absorber with that gap, a film's efficiency would be 18.1%.", "Spin–orbit coupling, which is left out, narrows the least direct gap by 0.48 eV, and may move the onsets by as much. The absorption at 589 nm could then be much stronger. A solar cell's efficiency could be far from this one.", "Spin–orbit coupling may invert these bands, which would make this spectrum's edge false."]}, "run_times": {"this_property": ["HSE06 single point with band energies (7 atoms, 49 k-points, bands at 4 k-points): 21 s on 16 vCPUs (AMD EPYC).", "r²SCAN+rVV10 single point with independent-particle optics (7 atoms, 108 k-points, 92 bands, k·p interpolation between the k-points): 24 s on 4 vCPUs (AMD EPYC).", "r²SCAN+rVV10 single point with independent-particle optics (7 atoms, 108 k-points, 1 k-point for the optics, 14 empty bands): 17 s on 4 vCPUs (AMD EPYC).", "Together these used 8.3 vCPU-minutes."]}}